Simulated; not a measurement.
{"formula": "Ba3GeS5", "space_group": "Pnma", "property": "dielectric response", "method": {"name": "r²SCAN perturbation theory for the field, and r²SCAN+rVV10 finite displacements for the vibrations, at 0 K", "program": "dft", "known_error": "In our tests against measurements, in r²SCAN, electronic permittivities of main-group and closed-shell compounds were typically 4% too high (65 crystals), and static ones under 20 were 4% off (85, mostly measured at room temperature)."}, "notes": ["The indices and the reflectance, at normal incidence, hold well below the gap and above the vibrations, and the polarisability is by Clausius and Mossotti's relation. A single permittivity is a mean over directions, and the single index and the reflectance follow from the mean electronic permittivity. The principal indices are listed lowest first, and the birefringence is their spread.", "Tensors have x along a and y in the plane of a and b, and a Born tensor is that of the atom at its site's listed position, with a row for each direction of the field. An element's sites are numbered in the structure's order.", "The listed frequencies are harmonic, at Γ and transverse, with each degenerate set given once. Stability away from Γ wasn't calculated.", "The remaining notes are on the crystal's structure and ground state.", "The gap in r²SCAN+rVV10 is typically 20 to 30% too narrow, by our tests."], "values": {"static_permittivity": 13.4, "electronic_permittivity": 4.97, "ionic_permittivity": 8.42, "refractive_index": 2.23, "principal_refractive_indices": [2.208, 2.232, 2.247], "birefringence": 0.039, "reflectance_below_the_gap": 0.145, "electronic_polarisability_Å3_per_formula_unit": 33.5, "static_permittivity_tensor": [[12.7, 0, 0], [0, 13.7, 0], [0, 0, 13.8]], "electronic_permittivity_tensor": [[5.05, 0, 0], [0, 4.98, 0], [0, 0, 4.87]], "born_charges_e": [{"site": "Ba1", "mean": 2.86, "tensor": [[2.89, 0, -0.14], [0, 2.77, 0], [0.22, 0, 2.94]]}, {"site": "Ba2", "mean": 2.61, "tensor": [[2.44, 0.14, 0.33], [0.07, 2.91, 0], [0.21, 0.01, 2.49]]}, {"site": "Ge", "mean": 2.74, "tensor": [[2.76, 0, 0.1], [0, 2.95, 0], [0.1, 0, 2.51]]}, {"site": "S1", "mean": -2.07, "tensor": [[-2.59, 0, 0.16], [0, -1.77, 0], [0.12, 0, -1.84]]}, {"site": "S2", "mean": -2.63, "tensor": [[-2.72, 0, 0.05], [0, -2.63, 0], [0.3, 0, -2.55]]}, {"site": "S3", "mean": -1.92, "tensor": [[-1.66, 0, -0.23], [0, -1.84, 0], [-0.19, 0, -2.27]]}, {"site": "S4", "mean": -2.1, "tensor": [[-1.78, -0.17, -0.04], [-0.21, -2.65, -0.44], [-0.06, -0.44, -1.88]]}], "infrared_active_frequencies_cm-1": [56, 62, 64, 66, 73, 74, 76, 82, 92, 93, 100, 112, 113, 113, 122, 125, 125, 131, 134, 142, 148, 149, 159, 174, 180, 183, 192, 201, 205, 210, 211, 223, 227, 381, 386, 412, 414, 420, 422, 423], "permittivity_that_each_adds": [0.03, 0.06, 0.0, 0.62, 0.24, 0.28, 0.14, 0.01, 0.03, 0.12, 1.06, 0.2, 0.19, 0.29, 0.05, 0.14, 0.73, 1.48, 0.0, 0.69, 0.29, 0.08, 0.26, 0.01, 0.0, 0.42, 0.2, 0.0, 0.16, 0.11, 0.12, 0.0, 0.0, 0.08, 0.01, 0.01, 0.06, 0.18, 0.09, 0.0], "other_optical_frequencies_cm-1": [44, 46, 47, 47, 52, 54, 61, 62, 63, 66, 66, 68, 70, 73, 76, 76, 79, 80, 87, 92, 92, 99, 101, 107, 109, 111, 119, 120, 124, 126, 126, 131, 132, 134, 139, 142, 143, 150, 156, 156, 157, 160, 174, 182, 186, 189, 195, 198, 203, 208, 210, 212, 213, 219, 229, 232, 380, 390, 414, 416, 420, 421, 427, 434, 434], "highest_polar_longitudinal_frequency_cm-1": 446}, "structure": {"cell": {"a": 12.001, "b": 9.564, "c": 8.599}, "sites": [["Ba", "4c", 0.0203, 0.25, 0.1128], ["Ba", "8d", 0.182, 0.0179, 0.5761], ["Ge", "4c", 0.4008, 0.25, 0.8054], ["S", "4c", 0.2188, 0.25, 0.8493], ["S", "4c", 0.2657, 0.25, 0.3182], ["S", "4c", 0.4988, 0.25, 0.0201], ["S", "8d", 0.0557, 0.5593, 0.1801]], "relaxed_in": "r²SCAN+rVV10", "starting_structure": "a measured one from the Crystallography Open Database"}, "ground_state": {"method": "r²SCAN+rVV10", "program": "dft", "energy_above_hull_meV_per_atom": 0, "magnetic_order": "none"}, "notes_on_the_results": {"notes": ["Of the 8.42 that the ions add to the mean permittivity, 1.48 comes from the vibration at 131 cm⁻¹ (kinetic energy 74% S and 22% Ba), 1.06 from that at 100 cm⁻¹ (41% Ba, 36% S and 24% Ge) and 0.73 from that at 125 cm⁻¹ (49% Ba, 33% S and 18% Ge). The lowest vibration that adds 0.1 or more is at 66 cm⁻¹ (79% Ba and 12% S), and adds 0.62. The polar vibrations' mean frequency, weighted by what each adds and taken over inverse squares, is 111 cm⁻¹.", "The lowest optical vibration's kinetic energy is 91% Ba, and the highest one's 69% S and 31% Ge.", "The structure's symmetry forbids piezoelectricity."]}, "run_times": {"this_property": ["r²SCAN+rVV10 finite-difference Γ-point phonons with their ground state (36 atoms, 24 k-points): 7.4 min on 16 vCPUs (AMD EPYC).", "r²SCAN DFPT permittivity and Born charges with their ground state (36 atoms, 24 k-points, further k-points of its own for the field's response): 4 s on one H100 GPU.", "Together these used 2.0 vCPU-hours and 4 s of an H100."]}}